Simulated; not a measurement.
{"formula": "LiNbRuSn", "space_group": "F-43m", "property": "spin–orbit splittings at the band edges", "method": {"name": "r²SCAN with spin–orbit coupling", "program": "dft", "known_error": "In our tests on 11 semiconductors with no atom heavier than tellurium, r²SCAN's split-off energies were typically 5% under the measured ones (in Carrier and Wei, arXiv:cond-mat/0403409), while its gaps are usually too narrow, and its spin splittings have had only one test against measurement (Sakano et al., arXiv:1205.3005)."}, "notes": ["The bands, and so the gap, were made self-consistent with spin–orbit coupling, with no atom moved.", "The remaining notes are on the crystal's structure and ground state.", "In an intermetallic compound, boride, carbide or silicide of a transition metal, the gap in r²SCAN can be too wide as well as too narrow."], "values": {"r²SCAN_gap_without_the_coupling_eV": 0.63, "r²SCAN_gap_with_the_coupling_eV": 0.62, "valence_top_at": "L", "conduction_bottom_at": "X", "valence_spin_splitting_meV": 0, "valence_spin_splitting_coefficient_α_eV_Å": "under 0.05", "conduction_spin_splitting_meV": 0, "conduction_spin_splitting_coefficient_α_eV_Å": 0.06}, "structure": {"cell": {"a": 6.305}, "sites": [["Li", "4a", 0, 0, 0], ["Nb", "4c", 0.25, 0.25, 0.25], ["Ru", "4b", 0.5, 0.5, 0.5], ["Sn", "4d", 0.75, 0.75, 0.75]], "relaxed_in": "r²SCAN", "starting_structure": "a calculated one from the Alexandria database"}, "ground_state": {"method": "r²SCAN", "program": "dft", "energy_above_hull_meV_per_atom": 0, "magnetic_order": "none"}, "notes_on_the_results": {"notes": ["Without the coupling, neither edge is a threefold level that lies clear of the other bands, so no split-off energy is given.", "Spins at the valence edge: the band's two branches lie within 1 meV of each other. Near L they have no splitting that is linear in k, or one with a coefficient under 0.05 eV Å. The fit gives about 0.007, which is too small to be resolved here.", "Spins at the conduction edge: the band's two branches lie within 1 meV of each other. Near X they part by 2αk, with a linear coefficient α of 0.06 eV Å across [1 0 0] and next to nothing along it. The spins turn the opposite way to k as k goes round the point, in Dresselhaus's pattern. Their component along any one axis makes up at most 50% of their squared length, with each direction of k weighted by its splitting squared. The points that are equivalent to it, or nearly, have other axes, and over them all the share is 33%. Rashba's pattern makes up 0% of the spins' squared length, with the same weights."]}, "run_times": {"this_property": ["r²SCAN+SOC single point with band energies (4 atoms, 6×6×6 k-mesh, with a search for the band edges over many further k-points): 18 s on 4 vCPUs (Intel Xeon)."]}}